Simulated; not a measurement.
{"formula": "NiFe2O4", "space_group": "Imma", "property": "a U for most anions' p and metals' d shells, and the gap", "method": {"name": "ACBN0, starting from the crystal as relaxed in r²SCAN+U (U = 2.4 eV on Ni and 2.5 eV on Fe)", "program": "Octopus 16.4; Quantum ESPRESSO 7.5", "run_in": "PBEsol+U by ACBN0", "as_run": ["Octopus calculated a U, less its J, for each shell below, from its own orbitals and occupations by ACBN0, self-consistently in PBEsol, starting from the ground state's magnetic order, without spin–orbit coupling and with no atom moved."], "by_quantity": ["band gap: PBEsol with ACBN0's U's"], "in_general": "ACBN0 gives most anions' p shells and most metals' filled or filling d shells a U, from their Hartree–Fock energy, self-consistently in PBEsol without spin–orbit coupling. Its orbitals aren't orthogonalised, which can change gaps by 1 eV. A magnet starts from its ground state's order, and its orbitals' states aren't searched. On 67 crystals, four magnetic, our tests missed measured gaps by 0.5 eV on average, and by up to 2.4. Octopus calculates the U's and the bands, and Quantum ESPRESSO checks the gap with the same U's. Our own scripts read the gaps from them.", "caveats": ["The real crystal is a cubic inverse spinel, with Ni and Fe mixed on the octahedral sites. This is an ordered model of it, in Imma, whose a and b axes lie at 45° to the cube's."]}, "notes": ["Octopus calculated a U, less its J, for each shell below, from its own orbitals and occupations by ACBN0, self-consistently in PBEsol, starting from the ground state's magnetic order, without spin–orbit coupling and with no atom moved.", "The band edges were sought on the k-mesh, and at the ground state's own edges and nearest valleys."], "values": {"band_gap_by_ACBN0_in_eV": 1.22, "mean_U_of_the_most_electronegative_anion's_p_shell_by_ACBN0_in_eV": 4.2}, "structure": {"cell": {"a": 5.931, "b": 5.904, "c": 8.333}, "sites": [["Ni", "4a", 0, 0, 0], ["Fe", "4c", 0.25, 0.25, 0.25], ["Fe", "4e", 0, 0.25, 0.6211], ["O", "8h", 0, 0.0145, 0.2481], ["O", "8i", 0.2411, 0.25, 0.0095]], "relaxed_in": "r²SCAN+U (U = 2.4 eV on Ni and 2.5 eV on Fe)", "starting_structure": "a calculated one from the Materials Project"}, "notes_on_the_results": {"notes": ["Hubbard U: Fe1 3d 2.79, Fe2 3d 2.32, Ni 3d 3.12, O1 2p 4.30 and O2 2p 4.01 eV. No other shell gets one. A state counts towards a U by its share on that shell, so the U is smaller, often by half, where the shell's band mixes with another.", "Band gap: those U's give 1.22 eV (Quantum ESPRESSO, which checks it, gives 1.26 eV). In plain PBEsol, on the same structure, there is no gap.", "Moments in those shells, with the ground state's in atomic spheres after them: Fe1 3d 3.83 (3.96), Fe2 3d 3.71 (3.73) and Ni 3d 1.47 (1.64) μB."]}, "run_times": {"this_calculation": ["Octopus, PBEsol ACBN0 self-consistent DFT+U ground state with a second run without U (14 atoms, 4×4×4 k-mesh, 36×36×36 real-space grid, spin-polarised): 59 min on 32 vCPUs (Intel Xeon)."]}}